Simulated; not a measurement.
{"series": "Al(acac)Cl* → AlCl* + acac* (acac is acetylacetonate, C5H7O2), on the clean faces of conductors", "what_changes": "the face", "about": "These values are gathered from the members' own records, and the series may have further members that aren't given here. A pair of members is compared in the methods that have both. The methods disagree on it if two put it in opposite orders, each by more than any stated margin, and it's otherwise too close to tell if one is within that margin. Signs are counted likewise. A percentage is null where the mean size is within the margin. Agreement between methods doesn't show that they're right.", "quantities": [{"quantity": "the reaction's energy, in eV", "methods_and_checks": ["Plane-wave PAW DFT. rev-vdW-DF2 made the structures and vibrations, from starts that learned potentials proposed, and r²SCAN+rVV10, optB88-vdW and RPBE are single points on those structures. optB88-vdW is close kin to rev-vdW-DF2, so their agreement shows little, and RPBE has no dispersion, so it binds large fragments too weakly. A star marks what is adsorbed. Each fragment is alone in its cell on a clean face, where a film that grows is crowded and rough. Energies are electronic, with no zero-point energy unless they say so. Against 9 binding energies of H, O and small molecules on Ru, Rh and Ir, derived from measurements, the mean absolute error was 0.33 eV (29% of the mean size) in rev-vdW-DF2, 0.49 (43%) in r²SCAN+rVV10, 0.33 (29%) in optB88-vdW and 0.29 (25%) in RPBE. In rev-vdW-DF2, all of them were too strong. RPBE's error is mostly that of NH₃ and two alkanes, which it binds too weakly or not at all. In rev-vdW-DF2, 7 differences between them of over 0.2 eV (0.61 on average) were 25% off, and 100% had the right sign. So rev-vdW-DF2 missed our pass mark (0.2 eV and 25%, with differences under 50% off and 85% right in sign). Trends between faces are barely tested. No measured case had a halogen, a precursor or a large ligand, or was on Mo or a compound. In all 26 whole reactions that were checked against tabulated enthalpies (of metal halides, carbonyls and RuO₄), all four methods put the way from the gaseous precursor to the film too far uphill, by a mean 1.6 to 1.9 eV a molecule (47% to 57% of the mean size). Their spread doesn't show this error, and how it's shared among the steps is unknown."], "members": [{"member": "Al₃Sc(111)", "rev-vdW-DF2": 0.13, "r²SCAN+rVV10": 0.08, "optB88-vdW": 0.14, "RPBE": 0.06}, {"member": "CoAl(110)", "note": "Al(acac)Cl* had the program's warning on its electronic state: unconfirmed nonmagnetic state.", "rev-vdW-DF2": 0.51, "r²SCAN+rVV10": 0.4, "optB88-vdW": 0.64, "RPBE": 0.42}, {"member": "IrAl(110)", "rev-vdW-DF2": 0.9, "r²SCAN+rVV10": 0.94, "optB88-vdW": 0.98, "RPBE": 0.65}, {"member": "NiAl(100)", "rev-vdW-DF2": 0.09, "r²SCAN+rVV10": 0.29, "optB88-vdW": 0.13, "RPBE": -0.14}, {"member": "NiAl(110)", "rev-vdW-DF2": 1.07, "r²SCAN+rVV10": 1.1, "optB88-vdW": 1.08, "RPBE": 1.0}, {"member": "Ni₂Al₃(10-11)", "rev-vdW-DF2": 0.22, "r²SCAN+rVV10": 0.23, "optB88-vdW": 0.26, "RPBE": 0.04}, {"member": "RhAl(110)", "rev-vdW-DF2": 0.89, "r²SCAN+rVV10": 0.96, "optB88-vdW": 0.96, "RPBE": 0.63}, {"member": "RuAl(100)", "rev-vdW-DF2": 1.66, "r²SCAN+rVV10": 2.25, "optB88-vdW": 1.66, "RPBE": 1.43}, {"member": "RuAl(110)", "rev-vdW-DF2": 0.62, "r²SCAN+rVV10": 0.72, "optB88-vdW": 0.63, "RPBE": 0.35}, {"member": "η₂-CuAl(001)", "rev-vdW-DF2": 1.17, "r²SCAN+rVV10": 1.38, "optB88-vdW": 1.19, "RPBE": 0.81}, {"member": "θ-CuAl₂(001)", "note": "Al(acac)Cl* moves an atom of the slab by 0.79 Å, so it doesn't simply lie on the face as that was cut. acac* moves an atom of the slab by 0.8 Å, so it doesn't simply lie on the face as that was cut.", "rev-vdW-DF2": 0.61, "r²SCAN+rVV10": 0.74, "optB88-vdW": 0.7, "RPBE": 0.62}, {"member": "θ-CuAl₂(101)", "rev-vdW-DF2": 0.76, "r²SCAN+rVV10": 0.79, "optB88-vdW": 0.88, "RPBE": 0.14}], "agreement": {"margin": 0.05, "all methods but RPBE": {"on_each_member's_sign": {"agree": 12, "disagree": 0}, "on_each_pair's_order": {"agree": 60, "disagree": 1, "too_close_to_tell": 5}}, "all methods": {"on_each_member's_sign": {"agree": 10, "disagree": 1, "too_close_to_tell": 1}, "on_each_pair's_order": {"agree": 54, "disagree": 7, "too_close_to_tell": 5}}, "r²SCAN+rVV10 against rev-vdW-DF2": {"on_each_member's_sign": {"agree": 12, "disagree": 0}, "on_each_pair's_order": {"agree": 61, "disagree": 1, "too_close_to_tell": 4}, "mean_difference": 0.104, "mean_absolute_difference_as_percent_of_the_mean_size": 18.2, "mean_absolute_difference_in_changes_between_members_as_percent_of_their_mean_size": 34.1}, "optB88-vdW against rev-vdW-DF2": {"on_each_member's_sign": {"agree": 12, "disagree": 0}, "on_each_pair's_order": {"agree": 62, "disagree": 0, "too_close_to_tell": 4}, "mean_difference": 0.0517, "mean_absolute_difference_as_percent_of_the_mean_size": 7.2, "mean_absolute_difference_in_changes_between_members_as_percent_of_their_mean_size": 9.8}, "RPBE against rev-vdW-DF2": {"on_each_member's_sign": {"agree": 10, "disagree": 1, "too_close_to_tell": 1}, "on_each_pair's_order": {"agree": 55, "disagree": 5, "too_close_to_tell": 6}, "mean_difference": -0.218, "mean_absolute_difference_as_percent_of_the_mean_size": 30.6, "mean_absolute_difference_in_changes_between_members_as_percent_of_their_mean_size": 33.8}}}, {"quantity": "the barrier, as the rise from the reactants to the highest of them, the top and the products, in eV", "methods_and_checks": ["Plane-wave PAW DFT. rev-vdW-DF2 made the structures and vibrations, from starts that learned potentials proposed, and r²SCAN+rVV10, optB88-vdW and RPBE are single points on those structures. optB88-vdW is close kin to rev-vdW-DF2, so their agreement shows little, and RPBE has no dispersion, so it binds large fragments too weakly. A star marks what is adsorbed. Each fragment is alone in its cell on a clean face, where a film that grows is crowded and rough. Energies are electronic, with no zero-point energy unless they say so. Against 15 barriers of small molecules on Ru, Rh, Ir and NiAl, derived from measurements (three are those of functionals that match molecular beams, one of them RPBE), the mean absolute error was 0.41 eV (46% of the mean size) in rev-vdW-DF2, 0.50 (55%) in r²SCAN+rVV10, 0.35 (39%) in optB88-vdW and 0.16 (18%) in RPBE. On average rev-vdW-DF2 put the 7 from the gas 0.56 eV (77%) too low, the 5 splittings on the surface 0.29 eV (31%) too low and the 3 recombinations 0.28 eV (22%) too high. In rev-vdW-DF2, 29 differences between them of over 0.2 eV (0.87 on average) were 58% off, and 86% had the right sign. So rev-vdW-DF2 missed our pass mark (0.2 eV and 25%, with differences under 50% off and 85% right in sign). RPBE met it. Trends between faces are barely tested. No measured case had a halogen, a precursor or a large ligand, or was on Mo or a silicide. In all 26 whole reactions that were checked against tabulated enthalpies (of metal halides, carbonyls and RuO₄), all four methods put the way from the gaseous precursor to the film too far uphill, by a mean 1.6 to 1.9 eV a molecule (47% to 57% of the mean size). Their spread doesn't show this error, and how it's shared among the steps is unknown."], "members": [{"member": "Al₃Sc(111)", "note": "The reactants are still whole on both sides of this saddle, so it only changes how they're bound.", "rev-vdW-DF2": 0.68, "r²SCAN+rVV10": 0.75, "optB88-vdW": 0.69, "RPBE": 1.23}, {"member": "CoAl(110)", "note": "Al(acac)Cl* had the program's warning on its electronic state: unconfirmed nonmagnetic state.", "rev-vdW-DF2": 0.78, "r²SCAN+rVV10": 0.72, "optB88-vdW": 0.84, "RPBE": 0.86}, {"member": "IrAl(110)", "rev-vdW-DF2": 1.43, "r²SCAN+rVV10": 1.57, "optB88-vdW": 1.46, "RPBE": 1.27}, {"member": "NiAl(100)", "note": "On a rigid slab the saddle has no imaginary mode, so its lowest one is left out of the rates.", "rev-vdW-DF2": 0.94, "r²SCAN+rVV10": 1.19, "optB88-vdW": 1.03, "RPBE": 0.77}, {"member": "NiAl(110)", "r²SCAN+rVV10": 1.72, "optB88-vdW": 1.64, "RPBE": 1.82}, {"member": "Ni₂Al₃(10-11)", "note": "In DFT a rough band between a minimum of the reactants and one of the products showed no saddle above both, so the top is the highest minimum on it.", "rev-vdW-DF2": 1.12, "r²SCAN+rVV10": 1.24, "optB88-vdW": 1.16, "RPBE": 0.97}, {"member": "RhAl(110)", "note": "In DFT a rough band between a minimum of the reactants and one of the products showed no saddle above both, so the top is the highest minimum on it.", "rev-vdW-DF2": 1.09, "r²SCAN+rVV10": 1.17, "optB88-vdW": 0.99, "RPBE": 0.63}, {"member": "RuAl(100)", "rev-vdW-DF2": 1.9, "r²SCAN+rVV10": 2.32, "optB88-vdW": 1.87, "RPBE": 1.59}, {"member": "RuAl(110)", "rev-vdW-DF2": 0.69, "r²SCAN+rVV10": 0.84, "optB88-vdW": 0.69, "RPBE": 0.61}, {"member": "η₂-CuAl(001)", "rev-vdW-DF2": 1.73, "r²SCAN+rVV10": 1.93, "optB88-vdW": 1.74, "RPBE": 1.23}, {"member": "θ-CuAl₂(001)", "note": "The reactants are still whole on both sides of this saddle, so it only changes how they're bound. Al(acac)Cl* moves an atom of the slab by 0.79 Å, so it doesn't simply lie on the face as that was cut. acac* moves an atom of the slab by 0.8 Å, so it doesn't simply lie on the face as that was cut.", "rev-vdW-DF2": 0.74, "r²SCAN+rVV10": 0.85, "optB88-vdW": 0.79, "RPBE": 0.79}, {"member": "θ-CuAl₂(101)", "rev-vdW-DF2": 1.17, "r²SCAN+rVV10": 1.28, "optB88-vdW": 1.27, "RPBE": 0.67}]}]}